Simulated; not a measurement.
{"formula": "AgSeO4", "space_group": "P-1", "property": "band gap", "method": {"name": "HSE06, without phonons or spin–orbit coupling", "program": "dft", "known_error": "We have no test on such magnets, and in our tests on 44 magnetic insulators of 3d metals HSE06 missed the measured gap by 0.7 eV on average."}, "notes": ["Whether the gap is direct is judged in the zone of the magnetic cell, which is twice as large as the crystal's primitive cell and folds its bands.", "The remaining notes are on the crystal's structure and ground state.", "r²SCAN can choose the wrong magnetic order, or give one to a crystal that really has none."], "caution": "The crystal's structure or ground state is in some doubt; see the notes after the results.", "values": {"band_gap_eV": 2.08, "gap_type": "indirect", "least_direct_gap_eV": 2.11, "sizes_of_the_largest_moments_within_atomic_spheres_μB": {"Ag": 0.54, "O": 0.11}}, "structure": {"cell": {"a": 4.879, "b": 4.984, "c": 8.194, "alpha": 74.89, "beta": 84.92, "gamma": 72.32}, "sites": [["Ag", "1a", 0, 0, 0], ["Ag", "1f", 0.5, 0, 0.5], ["Se", "2i", 0.0767, 0.6049, 0.7375], ["O", "2i", 0.1058, 0.2561, 0.7619], ["O", "2i", 0.2216, 0.6353, 0.9046], ["O", "2i", 0.2624, 0.1909, 0.2704], ["O", "2i", 0.2524, 0.6929, 0.5603]], "relaxed_in": "r²SCAN", "starting_structure": "a calculated one from the Open Quantum Materials Database"}, "ground_state": {"method": "r²SCAN", "program": "dft", "energy_above_hull_meV_per_atom": 28, "band_gap_eV": 0.7, "magnetic_order": "antiferromagnetic"}, "notes_on_the_results": {"notes": ["The remaining notes are on the crystal's structure and ground state.", "Another structure of this formula, one built by analogy with a form of CuSeO₄, in space group Pnma, lies 8 meV per atom below the crystal."]}, "run_times": {"this_property": ["HSE06 single point with band energies (24 atoms, 24 k-points, bands at 8 k-points, spin-polarised): 59 s on 16 vCPUs (AMD EPYC)."]}}